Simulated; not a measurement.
{"material": "amorphous Sb₄₀Se₃₈S₂₂", "nominal_atomic_percent": {"S": 22.0, "Sb": 40.0, "Se": 38.0}, "how_its_cells_were_made": "A learned potential (a NEP) cooled 6 melts of about 100 atoms (starting temperature 1200 K) at 0.7 K/ps, under 0.3 GPa, and another, PET-MAD, annealed them. VASP, in r²SCAN+rVV10 without spin, then relaxed each glass's atoms and volume at 0 K. The melts were cooled under a load, which was chosen to bring six trial glasses near their measured densities. So fast a quench leaves more disorder than a real glass has, and the composition may really crystallise or unmix.", "cell": "Number 3 of 6. One cell's values scatter about the glass's.", "atoms_in_the_cell": {"S": 22, "Sb": 40, "Se": 38}, "structure": {"method": "A learned potential's quench, last relaxed in r²SCAN+rVV10 by our DFT code.", "cubic_cell_side_angstrom": 14.382, "positions_angstrom": {"S": [[0.1, 13.94, 13.38], [8.17, 3.57, 9.48], [9.51, 10.18, 14.36], [1.87, 7.68, 7.61], [5.95, 5.69, 7.36], [13.72, 4.12, 2.65], [3.36, 9.86, 10.12], [4.92, 10.68, 6.48], [12.03, 12.26, 5.58], [12.7, 1.34, 7.28], [0.02, 6.38, 13.81], [5.12, 13.26, 9.33], [5.61, 13.6, 1.76], [0.33, 0.67, 4.83], [14.14, 11.42, 2.67], [10.45, 9.09, 10.16], [5.69, 2.95, 2.69], [12.76, 11.82, 9.33], [14.36, 8.61, 10.84], [8.25, 7.35, 12.62], [10.68, 5.32, 11.08], [3.3, 10.35, 2.77]], "Sb": [[6.8, 1.24, 6.62], [7.23, 11.8, 1.16], [4.78, 8.3, 8.76], [12.98, 6.77, 1.34], [5.84, 4.4, 5.03], [1.22, 1.15, 11.81], [1.14, 9.37, 1.78], [3.81, 4.72, 1.69], [8.56, 7.77, 9.24], [9.75, 11.4, 4.81], [13.64, 4.29, 12.27], [11.37, 0.48, 3.86], [3.39, 13.5, 0.67], [12.32, 2.71, 1.11], [9.33, 5.82, 6.06], [0.26, 14.27, 7.16], [8.66, 0.52, 13.98], [0.08, 11.74, 12.22], [3.47, 12.34, 7.64], [10.74, 7.21, 12.65], [11.06, 10.47, 8.13], [2.56, 8.77, 5.44], [8.13, 8.25, 0.52], [0.61, 9.6, 8.62], [2.05, 13.64, 3.92], [11.79, 11.05, 1.4], [4.06, 4.75, 8.61], [8.76, 4.0, 11.92], [2.19, 8.44, 11.86], [6.8, 1.34, 9.62], [12.58, 3.93, 4.93], [7.46, 3.87, 1.3], [10.27, 2.33, 8.57], [14.04, 3.26, 8.49], [3.96, 12.53, 11.42], [5.7, 12.29, 4.72], [4.78, 8.48, 2.15], [8.89, 11.29, 11.78], [13.33, 10.13, 4.83], [11.27, 13.64, 10.23]], "Se": [[10.99, 12.62, 12.65], [3.75, 14.34, 5.95], [1.76, 1.68, 8.29], [9.04, 12.68, 9.43], [4.73, 2.73, 10.17], [3.83, 5.78, 4.1], [7.16, 10.39, 3.54], [11.61, 4.44, 8.02], [1.0, 2.96, 13.69], [11.44, 6.27, 4.63], [6.71, 2.19, 13.77], [7.49, 13.13, 6.48], [12.91, 0.28, 1.76], [2.97, 7.26, 0.77], [7.16, 13.13, 12.69], [10.19, 2.54, 2.66], [10.16, 1.83, 12.27], [12.91, 9.2, 0.02], [1.29, 11.02, 5.88], [2.15, 10.62, 13.44], [0.68, 5.06, 10.18], [9.48, 13.24, 3.0], [1.56, 12.8, 10.31], [7.7, 5.9, 4.02], [8.94, 8.34, 6.7], [4.62, 6.4, 10.53], [0.6, 7.78, 3.95], [2.52, 1.07, 2.11], [0.33, 4.58, 6.26], [9.15, 2.28, 6.19], [5.86, 9.74, 14.36], [6.87, 9.64, 9.68], [3.85, 0.48, 12.85], [5.84, 5.7, 0.36], [10.59, 5.89, 0.55], [12.83, 8.64, 7.43], [10.84, 9.47, 3.28], [13.13, 1.99, 10.7]]}}, "density": {"method": "The volume that VASP's r²SCAN+rVV10 gave after the learned potential's quench.", "known_error": "It was about 4% under the measured density in 32 chalcogenide glasses and films.", "g_per_cm3": 4.79}, "thermal_conductivity": {"method": "Calculated by the harmonic theory of Allen and Feldman, in r²SCAN+rVV10 without spin, by our plane-wave PAW DFT code. That relaxed the cell's atoms again at its volume, to 0.003 eV/Å, and found its force constants by perturbation theory, at 300 eV and Γ. They were interpolated to 4×4×4 wavevectors, with the long-ranged forces of the Born charges. A mode's diffusivity sums its couplings to the others by the heat flux, and we gave that sum's delta function a Gaussian's standard deviation of 0.38 meV, which is four spacings of the lower half of the modes. The modes have Bose–Einstein statistics, and the structure is frozen at every temperature. Anharmonicity, the long free paths of sound waves, any electrons' heat and a film's interfaces are left out.", "known_error": "It usually reads low, and it failed its check on changes. For about 35 chalcogenide glasses and films at room temperature, it gave a median of about 0.75 of the measured value, and 0.6 to 1.15 for eight in ten. Most bulk selenides read about 0.7, as did Ge₂Sb₂Te₅, the best-measured film, while one laboratory's films and two Te-rich glasses mostly read high. It followed the changes among bulk Ge–Ga–Se glasses, but among like tellurides it did worse than assuming none. Other temperatures are unchecked, and many such glasses soften or crystallise below 600 K.", "at_300_k_w_per_m_k": 0.184, "along_x_y_and_z_at_300_k_w_per_m_k": [0.191, 0.166, 0.195], "by_temperature_w_per_m_k": {"100 K": 0.161, "150 K": 0.174, "200 K": 0.18, "250 K": 0.183, "300 K": 0.184, "400 K": 0.186, "500 K": 0.187, "600 K": 0.187}}, "dielectric_response": {"method": "Perturbation theory in r²SCAN+rVV10 by our DFT code, on one shifted k-point, with the ions' part from the harmonic modes at Γ. One soft mode can dominate that part in a cell.", "known_error": "These weren't checked against measurements, and defect levels in a quenched cell's gap can inflate them. In 99 chalcogenide cells the electronic constant was a median 6% above that of a method in VASP, and the static one 9%.", "electronic_dielectric_constant": 10.0, "static_dielectric_constant": 29.2, "mean_born_charges_e": {"S": -2.51, "Sb": 3.3, "Se": -2.02}}, "run_times": ["r²SCAN+rVV10 relaxation, perturbation theory with a field and Allen–Feldman sums in our DFT code (100 atoms): 996 s on 16 vCPUs (AMD EPYC)."]}